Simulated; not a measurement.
{"formula": "KAmW2O8", "space_group": "C2/m", "property": "relaxed structure and formation energy", "method": {"name": "r²SCAN", "program": "dft", "known_error": "On compounds of Pa to Cm in our tests, with or without rVV10, it missed over 50 measured formation enthalpies by 0.07 to 0.08 eV per atom and 147 volumes by 2.2% on average."}, "notes": ["DFT took every step of the relaxation. No distortion of lower symmetry was looked for, except any that an order of spins or orbitals brings, so the crystal may be unstable against one.", "The values with spin–orbit coupling rest on a further run, with no atom moved and the spins started along c. All the others leave it out. With Pa to Cm we haven't tested the coupling's effect on the formation energy against measurement, and it can differ much between functionals and between programs.", "The hull is built from a list of measured and predicted phases of these elements, in the same method. Most of those were relaxed by a learned potential and then loosely by DFT, which in a few left the potential's cell as it was.", "In our tests the cohesive energies of 22 transition metals missed by 0.4 eV per atom on average, and a compound carries its elements' errors in proportion.", "In our tests the cohesive energies of Th to Cm missed by up to 1 eV per atom.", "The density takes Am's mass number as 243.", "A label such as W1 counts that element's sites, in the structure's order.", "The formation energy is relative to bcc K, distorted double hcp Am (antiferromagnetic in r²SCAN, unlike the real metal), bcc W and O₂ molecules.", "Nearly all the compounds of Am from which the hull is built are copies of like elements' compounds, so a missing competing phase is likelier than usual.", "A partly filled 5f shell has several states in r²SCAN, and a calculation can end in one that is up to 0.1 eV per atom above the lowest, with another gap and another ranking of the magnetic orders. In our tests against measurement, r²SCAN bound trivalent americium too weakly, by about 0.8 eV for each Am atom, and tetravalent by 0.4. So it can make americium divalent where it really isn't.", "The moments on americium are the spins alone, without the orbital moment. In trivalent americium, the usual kind, the orbital moment cancels the spin, so americium may really have no moment.", "Americium has no stable isotope, so this crystal is radioactive.", "With spin–orbit coupling a gap in r²SCAN is usually too narrow, so it needn't be nearer the real one than the gap without.", "r²SCAN can choose the wrong magnetic order, or give one to a crystal that really has none."], "structure": {"cell": {"a": 10.203, "b": 10.712, "c": 7.506, "beta": 125.8}, "sites": [["K", "4i", 0.1883, 0, 0.5259], ["Am", "4g", 0, 0.1935, 0], ["W", "4h", 0, 0.333, 0.5], ["W", "4i", 0.3025, 0, 0.0603], ["O", "4i", 0.0794, 0, 0.901], ["O", "4i", 0.4835, 0, 0.657], ["O", "8j", 0.0445, 0.2326, 0.3539], ["O", "8j", 0.1655, 0.3718, 0.0607], ["O", "8j", 0.2176, 0.3726, 0.7338]], "relaxed_in": "r²SCAN", "before_relaxation": {"source": "a guess, made by putting other elements into another crystal's structure, with its cell estimated from like compounds, by learned potentials and a fit to DFT's volumes", "left_out_as_compressed": true, "compared_with": "the relaxed cell, which is over 3% larger"}}, "values": {"formation_energy_eV_per_atom": -2.64, "energy_above_hull_meV_per_atom": 0, "cohesive_energy_eV_per_atom": 6.12, "band_gap_eV": 0.84, "gap_is_direct": false, "least_direct_gap_eV": 0.92, "density_g_per_cm3": 7.76, "volume_Å3_per_atom": 13.86, "magnetic_order": "antiferromagnetic", "kind_of_order_is_decided_in_this_method": true, "net_moment_μB_per_formula_unit": 0.0, "formation_energy_with_spin_orbit_eV_per_atom": -2.642, "band_gap_with_spin_orbit_eV": 0.58, "dimensions_of_bonding": 3, "is_polar": false, "nearest_neighbours_Å": {"W–O": 1.77, "Am–O": 2.41, "K–O": 2.56}, "neighbours": {"K": "8 O at 2.56 to 2.96 Å [3 more O at 3.58 to 3.68 Å]", "Am": "8 O at 2.41 to 2.49 Å", "W1": "6 O (2 at 1.77, 2 at 1.91 and 2 at 2.20 Å) [WO₆ octahedron, uneven bonds, angles 71 to 105°]", "W2": "6 O at 1.78 to 2.16 Å [WO₆ octahedron, uneven bonds, angles 75 to 101°]", "O1": "1 W at 1.85 Å, 2 Am at 2.49 Å and 1 K at 2.74 Å", "O2": "3 W (1 at 1.96 and 2 at 2.20 Å) and 1 K at 2.56 Å", "O3 and O4": "1 W at 1.77 to 1.78 Å, 1 Am at 2.41 to 2.45 Å and 1 K at 2.79 to 2.89 Å", "O5": "2 W at 1.91 and 2.16 Å (105° apart), 1 Am at 2.46 Å and 1 K at 2.96 Å"}, "shortest_distances_of_other_pairs_Å": {"W–W": 3.22, "K–W": 3.46, "Am–W": 3.52, "K–K": 3.63, "K–Am": 3.83}, "lowest_mixture_of_other_formulas": [{"formula": "Am2W2O9", "space_group": "P2_1/c", "share_of_atoms": 0.542, "formation_energy_eV_per_atom": -2.778, "structure_is_by_analogy": true}, {"formula": "K2W2O7", "space_group": "P2_1/c", "share_of_atoms": 0.458, "formation_energy_eV_per_atom": -2.396, "structure_is_from": "the Materials Project"}], "energy_above_that_mixture_meV_per_atom": -37}, "notes_on_the_results": {"notes": ["Through its 8 O, Am shares edges with 1 Am and 2 W, and corners with 6 W. Through its 6 O, W1 shares edges with 3 W, and corners with 4 Am. Through its 6 O, W2 shares edges with 2 Am and 2 W, and corners with 2 Am. That count leaves out K.", "Another structure of this formula, one built by analogy in space group C2/c, lies 9 meV per atom above the crystal.", "The relaxed crystal is itself among the listed phases, one built by analogy with a form of KNdW₂O₈.", "The band gap is indirect, from the zone-boundary point k = (0, 0, 0.5) to the zone-boundary point k = (0, 1, 0). The least direct gap lies at the zone-boundary point k = (0.5, 0.5, −0.5). r²SCAN puts the filled 5f levels of americium too high and the empty ones too low, so the real gap may be much wider than r²SCAN's, as it was by 1.5 to 2 eV in our tests of three dioxides. Here k is in the reciprocal axes of the conventional cell."]}, "run_times": {"relaxation_and_ground_state": ["r²SCAN single point (24 atoms, 3×3×3 k-mesh, spin-polarised): 2.0 min on 4 vCPUs (Intel Xeon).", "r²SCAN single point, 16 runs (spin-polarised): from 18 s (24 atoms, 36 k-points, light settings) to 2.5 min (24 atoms, 5×5×5 k-mesh) on 16 vCPUs, summing to 13 min.", "r²SCAN relaxation (24 atoms, 60 k-points, spin-polarised, 12 steps): 2.5 min on 16 vCPUs (AMD EPYC).", "r²SCAN single point with band energies, 3 runs (24 atoms, spin-polarised): from 98 s (36 k-points, bands at 11 k-points) to 3.1 min (5×5×5 k-mesh, bands at 127 k-points) on 16 vCPUs (Intel Xeon), summing to 7.5 min.", "r²SCAN+SOC single point with band energies, 2 runs (24 atoms, 36 k-points): 5.1 min (bands at 11 k-points) and 35 min (with a search for the band edges over many further k-points) on 16 vCPUs (Intel Xeon).", "Together these used 17 vCPU-hours."]}}